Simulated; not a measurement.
{"formula": "Pt2Ag3Au3", "space_group": "Immm", "property": "Bader charges", "method": {"name": "r²SCAN, with Bader's analysis of the density", "program": "our DFT code", "known_error": "In our tests on over 100 crystals, our DFT code's and VASP's mean charges of an element differed by 0.01 e in the median, and by about 0.3 e at most, in perchlorates, where our DFT code's match a calculation with all the electrons."}, "notes": ["Sites are numbered by element in the order of the structure's list, and are given only where an element's atoms differ by 0.05 e or more.", "A Bader charge is not an oxidation state: in a salt it's usually smaller, and in an alloy it also counts how the atoms share the space.", "Our own script averages the atoms' charges, and gives any maximum of the density on a bond between two like atoms of a non-metal or metalloid to those atoms.", "Electrons between the atoms, as in an electride, count as an atom's unless the density has a maximum there.", "The values leave out spin–orbit coupling."], "values": {"mean_charges_e": {"Pt": -0.19, "Ag": 0.26, "Au": -0.14}, "charges_of_unlike_sites_e": {"Au1": -0.19, "Au2": -0.11}, "mean_basin_volumes_Å3": {"Pt": 17.4, "Ag": 15.0, "Au": 18.0}}, "structure": {"cell": {"a": 4.019, "b": 4.091, "c": 16.29}, "sites": [["Pt", "4i", 0, 0, 0.2506], ["Ag", "2a", 0, 0, 0], ["Ag", "4j", 0.5, 0, 0.1278], ["Au", "2c", 0.5, 0.5, 0], ["Au", "4j", 0.5, 0, 0.3725]], "relaxed_in": "r²SCAN", "starting_structure": "a calculated one from the Alexandria database"}, "ground_state": {"method": "r²SCAN", "program": "our DFT code", "energy_above_hull_meV_per_atom": 35, "magnetic_order": "none"}, "run_times": {"this_property": ["Our DFT code, r²SCAN single point with Bader charges (8 atoms, 675 k-points): 31 s on 4 vCPUs (AMD EPYC)."]}}